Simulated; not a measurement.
{"formula": "La3Ni2Sn2", "space_group": "Immm", "property": "optical response and colour of a metal", "method": {"name": "r²SCAN", "program": "dft", "known_error": "In our tests on 21 metals, its reflectance near 633 nm missed the measured one by 4 percentage points in the median, but by 19 to 28 in copper, TiN and AuAl₂, and in an earlier test by 38 in VN."}, "notes": ["The spectrum is that of independent particles, without local fields or spin–orbit coupling. The free electrons' damping isn't calculated, but taken as 0.1 eV. The transitions between bands are smeared by 0.1 eV, and their lifetimes, which would smooth peaks and dips, are left out.", "A reflectance is a flat surface's at normal incidence, and the colour is that of its mirror reflection in daylight. They and ε are means over polarisations. The film is free-standing and has that mean ε, and the sunlight is AM1.5G. The sphere is far smaller than the wavelength, and a value for a range is a mean over photon energy.", "r²SCAN misplaces the f levels of La, so the transitions from or to them are unreliable.", "The lowest plasmon is taken as the first energy at which ε₁ rises through zero with an ε₂ under 2, or under 5 if that zero is sharp. The strongest peak of energy loss can lie far higher. Over 8 eV ε₁ often grazes zero, so the plasmon can be many eV wide, and another zero could have counted. Its energy hasn't been tested against measurement."], "structure": {"cell": {"a": 4.517, "b": 4.571, "c": 18.201}, "sites": [["La", "2a", 0, 0, 0], ["La", "4j", 0.5, 0, 0.3284], ["Ni", "4i", 0, 0, 0.4355], ["Sn", "4j", 0.5, 0, 0.138]], "relaxed_in": "r²SCAN", "starting_structure": "a calculated one from the Alexandria database"}, "values": {"unscreened_plasma_energy_of_free_electrons_eV": 2.03, "least_unscreened_plasma_energy_over_polarisations_eV": 1.42, "polarisation_of_plasmon_and_onset": "along b", "lowest_plasmon_eV": 12.3, "interband_onset_eV": null, "reflectance_percent": {"450 nm": 43, "550 nm": 47, "633 nm": 46, "650 nm": 47}, "permittivity_at_633_nm": {"ε1": 1.9, "ε2": 14}, "interband_ε2": {"0.5 eV": 45, "0.75 eV": 35, "1 eV": 26, "1.25 eV": 23, "1.5 eV": 23, "2 eV": 14, "3 eV": 11, "5 eV": 7.3}, "colour_CIELAB": {"L*": 74, "a*": -2, "b*": 3, "C*": 4}, "sunlight_absorbed_by_an_opaque_piece_percent": 49, "daylight_through_a_10_nm_film_percent": 31, "width_of_hyperbolic_range_eV": 0.0, "absorption_of_a_small_sphere_in_water_um2_per_um3": {"400 to 700 nm": 19, "700 to 1350 nm": 6.4}, "mean_interband_ε2_from_800_to_2500_nm": 29}, "ground_state": {"method": "r²SCAN", "program": "dft", "energy_above_hull_meV_per_atom": 91, "magnetic_order": "none"}, "notes_on_the_results": {"notes": ["The free electrons' plasma energy is 2.03 eV (1.8 along a, 2.6 along b and 1.4 along c). The plasmon is given for light polarised along b, where the crystal conducts best. That polarisation's ε₁ first rises through zero at 1.14 eV, but with an ε₂ of 13 that is too damped to count as a plasmon. The lowest zero that is sharp, or has little loss, is the plasmon at 12.30 eV.", "For light polarised along b, the ε₂ of the transitions between bands is already over 1 at 0.3 eV, the lowest energy that is looked at, so no onset is given. A clear window, in which it stays under 1 just above the plasmon, is looked for only where the plasmon lies under 5 eV.", "At 633 nm, depending on the polarisation, it reflects 48% along a, 43% along b and 49% along c, a contrast of 6 points.", "The absorption of a small sphere of it in water has no strong, clear peak between 0.5 and 5 eV, but rises to 67 μm² per μm³ by 5 eV. The sphere's plasmon needs ε₁ near −3.5 and a small ε₂.", "From 2.95 eV to 4.57 eV, ε₁ is negative for one polarisation and positive for another, and that is the widest of several such stretches. But to count as hyperbolic it has to be larger in size than ε₂ in both, and no such range is 0.05 eV wide. Within that stretch it comes nearest at 3.68 eV, where ε is 3.2 + 9.0i along a, 1.8 + 9.1i along b and −2.3 + 9.0i along c."]}, "run_times": {"this_property": ["r²SCAN single point with independent-particle optics (7 atoms, 320 k-points, 160-point k-mesh for the optics, 147 bands, k·p interpolation between the k-points): 2.1 min on 4 vCPUs (AMD EPYC)."]}}